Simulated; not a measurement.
{"series": "on α-cristobalite SiO₂(101) with 4.9 single silanols per nm²: first M(NMe₂)₃ binds at O–H and loses NMe₂ as HNMe₂; and in this step H₂O replaces the grafted group's NMe₂ with OH, releasing HNMe₂", "what_changes": "the central atom M", "about": "These values are gathered from the members' own records, and the series may have further members that aren't given here. A pair of members is compared in the methods that have both. The methods disagree on it if two put it in opposite orders, each by more than any stated margin, and it's otherwise too close to tell if one is within that margin. Signs are counted likewise. A percentage is null where the mean size is within the margin. Agreement between methods doesn't show that they're right.", "quantities": [{"quantity": "the barrier from the lowest earlier minimum on the surface to the saddle, in eV", "methods_and_checks": [{"for": ["Al", "As", "B", "Ga", "P"], "about": "Plane-wave PAW DFT on slabs in VASP 6.6.1, with no zero-point terms. A learned potential proposed the structures, r²SCAN+rVV10 converged them, and any other method is a single point on those. This sort of step missed our check against measurements. Against 4 measured apparent activation energies, of silanes with silica's OH and of water with Al–CH₃, with zero-point terms added, r²SCAN+rVV10 was off by 0.27 eV on average (31% of their mean size), and too low in 2. On the same structures the error was 0.26 eV (30%) in HSE06-D3(BJ), 0.28 eV (33%) in rev-vdW-DF2, 0.48 eV (56%) in RPBE. Of 5 differences over 0.3 eV between those cases, r²SCAN+rVV10 had the right sign in 3, and was off by 0.45 eV (55%) on average. One reference was measured in supercritical CO₂, and one is our slope through two measured rates. No barrier of a metal precursor, or on a nitride, was checked. As a rough test of energies, one molecule's ligand exchanges in r²SCAN+rVV10 released this share of a whole cycle's measured heat, which includes the film's condensation: 72% for Al₂O₃. These checks, and any counts of repeated searches, are from calculations in our DFT code, another code. On our DFT code's structures for 81 cases, VASP's barriers and energies differed from that code's by a mean 0.016 eV in r²SCAN+rVV10 (1.4% of their mean size), by 0.009 eV or less in HSE06-D3(BJ) and RPBE (under 1%), and by 0.031 eV in rev-vdW-DF2 (3%). In the 38 quickest of 64 cases that were repeated whole, r²SCAN+rVV10's values differed by a median 0.013 eV (1%). But three of those searches ended with another path or site, and had values up to fourfold, or 1.5 eV, apart. RPBE has no dispersion term, so can put a state that dispersion binds, as it does a large adsorbed molecule, far too high. The methods' agreement is therefore also counted without it. A value “on a cluster” is a hybrid's on the slab, corrected to the named method on a cluster that is cut from it, and so isn't independent of that hybrid's."}, {"for": ["In"], "about": "Plane-wave PAW DFT on slabs in VASP 6.6.1, with no zero-point terms. A learned potential proposed the structures, r²SCAN+rVV10 converged them, and any other method is a single point on those. This sort of step missed our check against measurements. Against 4 measured apparent activation energies, of silanes with silica's OH and of water with Al–CH₃, with zero-point terms added, r²SCAN+rVV10 was off by 0.27 eV on average (31% of their mean size), and too low in 2. On the same structures the error was 0.26 eV (30%) in HSE06-D3(BJ), 0.28 eV (33%) in rev-vdW-DF2, 0.48 eV (56%) in RPBE. Of 5 differences over 0.3 eV between those cases, r²SCAN+rVV10 had the right sign in 3, and was off by 0.45 eV (55%) on average. One reference was measured in supercritical CO₂, and one is our slope through two measured rates. No barrier of a metal precursor, or on a nitride, was checked. As a rough test of energies, one molecule's ligand exchanges in r²SCAN+rVV10 released this share of a whole cycle's measured heat, which includes the film's condensation: 72% for Al₂O₃. These checks, and any counts of repeated searches, are from calculations in our DFT code, another code. On our DFT code's structures for 81 cases, VASP's barriers and energies differed from that code's by a mean 0.016 eV in r²SCAN+rVV10 (1.4% of their mean size), by 0.009 eV or less in HSE06-D3(BJ) and RPBE (under 1%), and by 0.031 eV in rev-vdW-DF2 (3%). In the 38 quickest of 64 cases that were repeated whole, r²SCAN+rVV10's values differed by a median 0.013 eV (1%). But three of those searches ended with another path or site, and had values up to fourfold, or 1.5 eV, apart. RPBE has no dispersion term, so can put a state that dispersion binds, as it does a large adsorbed molecule, far too high. The methods' agreement is therefore also counted without it."}]}, {"quantity": "the largest rise on the whole way from the reactants to the products, any desorption included, in eV", "methods_and_checks": [{"for": ["Al", "As", "B", "Ga", "P"], "about": "Plane-wave PAW DFT on slabs in VASP 6.6.1, with no zero-point terms. A learned potential proposed the structures, r²SCAN+rVV10 converged them, and any other method is a single point on those. This sort of step missed our check against measurements. Against 4 measured apparent activation energies, of silanes with silica's OH and of water with Al–CH₃, with zero-point terms added, r²SCAN+rVV10 was off by 0.27 eV on average (31% of their mean size), and too low in 2. On the same structures the error was 0.26 eV (30%) in HSE06-D3(BJ), 0.28 eV (33%) in rev-vdW-DF2, 0.48 eV (56%) in RPBE. Of 5 differences over 0.3 eV between those cases, r²SCAN+rVV10 had the right sign in 3, and was off by 0.45 eV (55%) on average. One reference was measured in supercritical CO₂, and one is our slope through two measured rates. No barrier of a metal precursor, or on a nitride, was checked. As a rough test of energies, one molecule's ligand exchanges in r²SCAN+rVV10 released this share of a whole cycle's measured heat, which includes the film's condensation: 72% for Al₂O₃. These checks, and any counts of repeated searches, are from calculations in our DFT code, another code. On our DFT code's structures for 81 cases, VASP's barriers and energies differed from that code's by a mean 0.016 eV in r²SCAN+rVV10 (1.4% of their mean size), by 0.009 eV or less in HSE06-D3(BJ) and RPBE (under 1%), and by 0.031 eV in rev-vdW-DF2 (3%). In the 38 quickest of 64 cases that were repeated whole, r²SCAN+rVV10's values differed by a median 0.013 eV (1%). But three of those searches ended with another path or site, and had values up to fourfold, or 1.5 eV, apart. RPBE has no dispersion term, so can put a state that dispersion binds, as it does a large adsorbed molecule, far too high. The methods' agreement is therefore also counted without it. A value “on a cluster” is a hybrid's on the slab, corrected to the named method on a cluster that is cut from it, and so isn't independent of that hybrid's."}, {"for": ["In"], "about": "Plane-wave PAW DFT on slabs in VASP 6.6.1, with no zero-point terms. A learned potential proposed the structures, r²SCAN+rVV10 converged them, and any other method is a single point on those. This sort of step missed our check against measurements. Against 4 measured apparent activation energies, of silanes with silica's OH and of water with Al–CH₃, with zero-point terms added, r²SCAN+rVV10 was off by 0.27 eV on average (31% of their mean size), and too low in 2. On the same structures the error was 0.26 eV (30%) in HSE06-D3(BJ), 0.28 eV (33%) in rev-vdW-DF2, 0.48 eV (56%) in RPBE. Of 5 differences over 0.3 eV between those cases, r²SCAN+rVV10 had the right sign in 3, and was off by 0.45 eV (55%) on average. One reference was measured in supercritical CO₂, and one is our slope through two measured rates. No barrier of a metal precursor, or on a nitride, was checked. As a rough test of energies, one molecule's ligand exchanges in r²SCAN+rVV10 released this share of a whole cycle's measured heat, which includes the film's condensation: 72% for Al₂O₃. These checks, and any counts of repeated searches, are from calculations in our DFT code, another code. On our DFT code's structures for 81 cases, VASP's barriers and energies differed from that code's by a mean 0.016 eV in r²SCAN+rVV10 (1.4% of their mean size), by 0.009 eV or less in HSE06-D3(BJ) and RPBE (under 1%), and by 0.031 eV in rev-vdW-DF2 (3%). In the 38 quickest of 64 cases that were repeated whole, r²SCAN+rVV10's values differed by a median 0.013 eV (1%). But three of those searches ended with another path or site, and had values up to fourfold, or 1.5 eV, apart. RPBE has no dispersion term, so can put a state that dispersion binds, as it does a large adsorbed molecule, far too high. The methods' agreement is therefore also counted without it."}], "agreement": {"margin": 0.03, "all methods but RPBE and ωB97M-V on a cluster and CCSD(T) on a cluster": {"on_each_pair's_order": {"agree": 10, "disagree": 0}}, "all methods": {"on_each_pair's_order": {"agree": 9, "disagree": 1}}, "HSE06-D3(BJ) against r²SCAN+rVV10": {"on_each_pair's_order": {"agree": 10, "disagree": 0}, "mean_difference": 0.048, "mean_absolute_difference_as_percent_of_the_mean_size": 11.6}, "rev-vdW-DF2 against r²SCAN+rVV10": {"on_each_pair's_order": {"agree": 10, "disagree": 0}, "mean_difference": -0.088, "mean_absolute_difference_as_percent_of_the_mean_size": 9.1}, "RPBE against r²SCAN+rVV10": {"on_each_pair's_order": {"agree": 9, "disagree": 1}, "mean_difference": -0.246, "mean_absolute_difference_as_percent_of_the_mean_size": 38.8}, "ωB97M-V on a cluster against r²SCAN+rVV10": {"on_each_pair's_order": {"agree": 6, "disagree": 0}, "mean_difference": 0.0975, "mean_absolute_difference_as_percent_of_the_mean_size": 11.0}, "CCSD(T) on a cluster against r²SCAN+rVV10": {"on_each_pair's_order": {"agree": 1, "disagree": 0}, "mean_difference": 0.285, "mean_absolute_difference_as_percent_of_the_mean_size": 21.7}}}, {"quantity": "the saddle's energy from the gas, in eV", "methods_and_checks": [{"for": ["Al", "As", "B", "Ga", "P"], "about": "Plane-wave PAW DFT on slabs in VASP 6.6.1, with no zero-point terms. A learned potential proposed the structures, r²SCAN+rVV10 converged them, and any other method is a single point on those. This sort of step missed our check against measurements. Against 4 measured apparent activation energies, of silanes with silica's OH and of water with Al–CH₃, with zero-point terms added, r²SCAN+rVV10 was off by 0.27 eV on average (31% of their mean size), and too low in 2. On the same structures the error was 0.26 eV (30%) in HSE06-D3(BJ), 0.28 eV (33%) in rev-vdW-DF2, 0.48 eV (56%) in RPBE. Of 5 differences over 0.3 eV between those cases, r²SCAN+rVV10 had the right sign in 3, and was off by 0.45 eV (55%) on average. One reference was measured in supercritical CO₂, and one is our slope through two measured rates. No barrier of a metal precursor, or on a nitride, was checked. As a rough test of energies, one molecule's ligand exchanges in r²SCAN+rVV10 released this share of a whole cycle's measured heat, which includes the film's condensation: 72% for Al₂O₃. These checks, and any counts of repeated searches, are from calculations in our DFT code, another code. On our DFT code's structures for 81 cases, VASP's barriers and energies differed from that code's by a mean 0.016 eV in r²SCAN+rVV10 (1.4% of their mean size), by 0.009 eV or less in HSE06-D3(BJ) and RPBE (under 1%), and by 0.031 eV in rev-vdW-DF2 (3%). In the 38 quickest of 64 cases that were repeated whole, r²SCAN+rVV10's values differed by a median 0.013 eV (1%). But three of those searches ended with another path or site, and had values up to fourfold, or 1.5 eV, apart. RPBE has no dispersion term, so can put a state that dispersion binds, as it does a large adsorbed molecule, far too high. The methods' agreement is therefore also counted without it. A value “on a cluster” is a hybrid's on the slab, corrected to the named method on a cluster that is cut from it, and so isn't independent of that hybrid's."}, {"for": ["In"], "about": "Plane-wave PAW DFT on slabs in VASP 6.6.1, with no zero-point terms. A learned potential proposed the structures, r²SCAN+rVV10 converged them, and any other method is a single point on those. This sort of step missed our check against measurements. Against 4 measured apparent activation energies, of silanes with silica's OH and of water with Al–CH₃, with zero-point terms added, r²SCAN+rVV10 was off by 0.27 eV on average (31% of their mean size), and too low in 2. On the same structures the error was 0.26 eV (30%) in HSE06-D3(BJ), 0.28 eV (33%) in rev-vdW-DF2, 0.48 eV (56%) in RPBE. Of 5 differences over 0.3 eV between those cases, r²SCAN+rVV10 had the right sign in 3, and was off by 0.45 eV (55%) on average. One reference was measured in supercritical CO₂, and one is our slope through two measured rates. No barrier of a metal precursor, or on a nitride, was checked. As a rough test of energies, one molecule's ligand exchanges in r²SCAN+rVV10 released this share of a whole cycle's measured heat, which includes the film's condensation: 72% for Al₂O₃. These checks, and any counts of repeated searches, are from calculations in our DFT code, another code. On our DFT code's structures for 81 cases, VASP's barriers and energies differed from that code's by a mean 0.016 eV in r²SCAN+rVV10 (1.4% of their mean size), by 0.009 eV or less in HSE06-D3(BJ) and RPBE (under 1%), and by 0.031 eV in rev-vdW-DF2 (3%). In the 38 quickest of 64 cases that were repeated whole, r²SCAN+rVV10's values differed by a median 0.013 eV (1%). But three of those searches ended with another path or site, and had values up to fourfold, or 1.5 eV, apart. RPBE has no dispersion term, so can put a state that dispersion binds, as it does a large adsorbed molecule, far too high. The methods' agreement is therefore also counted without it."}], "agreement": {"margin": 0.03, "all methods but RPBE and ωB97M-V on a cluster and CCSD(T) on a cluster": {"on_each_pair's_order": {"agree": 10, "disagree": 0}}, "all methods": {"on_each_pair's_order": {"agree": 10, "disagree": 0}}, "HSE06-D3(BJ) against r²SCAN+rVV10": {"on_each_pair's_order": {"agree": 10, "disagree": 0}, "mean_difference": 0.152, "mean_absolute_difference_as_percent_of_the_mean_size": 23.5}, "rev-vdW-DF2 against r²SCAN+rVV10": {"on_each_pair's_order": {"agree": 10, "disagree": 0}, "mean_difference": 0.05, "mean_absolute_difference_as_percent_of_the_mean_size": 13.9}, "RPBE against r²SCAN+rVV10": {"on_each_pair's_order": {"agree": 10, "disagree": 0}, "mean_difference": 0.488, "mean_absolute_difference_as_percent_of_the_mean_size": 75.5}, "ωB97M-V on a cluster against r²SCAN+rVV10": {"on_each_pair's_order": {"agree": 6, "disagree": 0}, "mean_difference": 0.197, "mean_absolute_difference_as_percent_of_the_mean_size": 30.7}, "CCSD(T) on a cluster against r²SCAN+rVV10": {"on_each_pair's_order": {"agree": 1, "disagree": 0}, "mean_difference": 0.34, "mean_absolute_difference_as_percent_of_the_mean_size": 66.7}}}, {"quantity": "the adsorption energy, in eV"}, {"quantity": "the reaction energy, in eV", "methods_and_checks": [{"for": ["Al", "As", "B", "Ga", "P"], "about": "Plane-wave PAW DFT on slabs in VASP 6.6.1, with no zero-point terms. A learned potential proposed the structures, r²SCAN+rVV10 converged them, and any other method is a single point on those. This sort of step missed our check against measurements. Against 4 measured apparent activation energies, of silanes with silica's OH and of water with Al–CH₃, with zero-point terms added, r²SCAN+rVV10 was off by 0.27 eV on average (31% of their mean size), and too low in 2. On the same structures the error was 0.26 eV (30%) in HSE06-D3(BJ), 0.28 eV (33%) in rev-vdW-DF2, 0.48 eV (56%) in RPBE. Of 5 differences over 0.3 eV between those cases, r²SCAN+rVV10 had the right sign in 3, and was off by 0.45 eV (55%) on average. One reference was measured in supercritical CO₂, and one is our slope through two measured rates. No barrier of a metal precursor, or on a nitride, was checked. As a rough test of energies, one molecule's ligand exchanges in r²SCAN+rVV10 released this share of a whole cycle's measured heat, which includes the film's condensation: 72% for Al₂O₃. These checks, and any counts of repeated searches, are from calculations in our DFT code, another code. On our DFT code's structures for 81 cases, VASP's barriers and energies differed from that code's by a mean 0.016 eV in r²SCAN+rVV10 (1.4% of their mean size), by 0.009 eV or less in HSE06-D3(BJ) and RPBE (under 1%), and by 0.031 eV in rev-vdW-DF2 (3%). In the 38 quickest of 64 cases that were repeated whole, r²SCAN+rVV10's values differed by a median 0.013 eV (1%). But three of those searches ended with another path or site, and had values up to fourfold, or 1.5 eV, apart. RPBE has no dispersion term, so can put a state that dispersion binds, as it does a large adsorbed molecule, far too high. The methods' agreement is therefore also counted without it. A value “on a cluster” is a hybrid's on the slab, corrected to the named method on a cluster that is cut from it, and so isn't independent of that hybrid's."}, {"for": ["In"], "about": "Plane-wave PAW DFT on slabs in VASP 6.6.1, with no zero-point terms. A learned potential proposed the structures, r²SCAN+rVV10 converged them, and any other method is a single point on those. This sort of step missed our check against measurements. Against 4 measured apparent activation energies, of silanes with silica's OH and of water with Al–CH₃, with zero-point terms added, r²SCAN+rVV10 was off by 0.27 eV on average (31% of their mean size), and too low in 2. On the same structures the error was 0.26 eV (30%) in HSE06-D3(BJ), 0.28 eV (33%) in rev-vdW-DF2, 0.48 eV (56%) in RPBE. Of 5 differences over 0.3 eV between those cases, r²SCAN+rVV10 had the right sign in 3, and was off by 0.45 eV (55%) on average. One reference was measured in supercritical CO₂, and one is our slope through two measured rates. No barrier of a metal precursor, or on a nitride, was checked. As a rough test of energies, one molecule's ligand exchanges in r²SCAN+rVV10 released this share of a whole cycle's measured heat, which includes the film's condensation: 72% for Al₂O₃. These checks, and any counts of repeated searches, are from calculations in our DFT code, another code. On our DFT code's structures for 81 cases, VASP's barriers and energies differed from that code's by a mean 0.016 eV in r²SCAN+rVV10 (1.4% of their mean size), by 0.009 eV or less in HSE06-D3(BJ) and RPBE (under 1%), and by 0.031 eV in rev-vdW-DF2 (3%). In the 38 quickest of 64 cases that were repeated whole, r²SCAN+rVV10's values differed by a median 0.013 eV (1%). But three of those searches ended with another path or site, and had values up to fourfold, or 1.5 eV, apart. RPBE has no dispersion term, so can put a state that dispersion binds, as it does a large adsorbed molecule, far too high. The methods' agreement is therefore also counted without it."}], "agreement": {"margin": 0.03, "all methods but RPBE and CCSD(T) on a cluster and ωB97M-V on a cluster": {"on_each_pair's_order": {"agree": 12, "disagree": 0, "too_close_to_tell": 3}}, "all methods": {"on_each_pair's_order": {"agree": 10, "disagree": 1, "too_close_to_tell": 4}}, "HSE06-D3(BJ) against r²SCAN+rVV10": {"on_each_pair's_order": {"agree": 12, "disagree": 0, "too_close_to_tell": 3}, "mean_difference": 0.0383, "mean_absolute_difference_as_percent_of_the_mean_size": 11.9}, "rev-vdW-DF2 against r²SCAN+rVV10": {"on_each_pair's_order": {"agree": 13, "disagree": 0, "too_close_to_tell": 2}, "mean_difference": 0.05, "mean_absolute_difference_as_percent_of_the_mean_size": 15.5}, "RPBE against r²SCAN+rVV10": {"on_each_pair's_order": {"agree": 10, "disagree": 1, "too_close_to_tell": 4}, "mean_difference": -0.31, "mean_absolute_difference_as_percent_of_the_mean_size": 96.4}}}]}